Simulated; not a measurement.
{"formula": "Bi6GeSe10", "space_group": "R-3m", "property": "Seebeck coefficient against doping and temperature", "of": {"carriers": "electrons"}, "method": {"name": "Boltzmann equation at a constant relaxation time, on HSE06's bands with spin–orbit coupling, as our own script fitted them to its levels and r²SCAN's", "program": "The DFT code and BoltzTraP2 26.3.1", "known_error": "In our tests on five undoped semimetals at 300 K, it had the wrong sign in two, and missed the measured coefficients by 8 to 79 μV/K, while it gave another, Fe₂VAl, a false gap of about 1 eV. In later tests with the DFT code on ScAs and WSi₂, whose bands overlap by over 1 eV, it had the right signs, and missed their small coefficients by up to 7 μV/K. In our tests on 16 doped crystals with gaps under 1 eV in r²SCAN, it missed 66 measured coefficients by 20 μV/K in the median, and nine in ten by under 70. Our checks add no k-points between the lines that a note describes, so a value can occasionally be off by several times what they show, above all where many bands cross near an edge, as in a supercell."}, "notes": ["The undoped values hang on the gap, and the coefficient above all on the assumption that electrons and holes have the same relaxation time. At 300 K they hold only for a perfect crystal, since a real one's defects can outnumber so few carriers.", "Each mass is that of one parabolic band with as many electrons and the same conductivity or Seebeck coefficient. Those are of the electrons alone, and count the undoped crystal's own among them.", "While one sign of carrier conducts, the coefficient depends on how the relaxation time changes with energy, and not on its length. The second set of values has scattering in proportion to the density of states, which in doped crystals missed measurements by more, nearly always falling short, and sometimes had the wrong sign.", "Doping only moves the Fermi level in the static crystal's bands, which is crude at 10²¹ per cm³. Phonon drag and polarons are left out, and whether the crystal can be so doped or so heated isn't calculated.", "The remaining notes are on the crystal's structure and ground state.", "The ground state's band edges weren't searched for again with spin–orbit coupling, so its gap with that may be too wide. The ground state's two gaps alone don't show whether spin–orbit coupling has inverted the bands.", "Without spin–orbit coupling, the gap in r²SCAN+rVV10 of a compound of Pb, Bi or Po can be far wider than the real one, as it is in PbTe and Bi₂Te₃.", "With spin–orbit coupling a gap in r²SCAN+rVV10 is usually too narrow, unless the bands are inverted, so it needn't be nearer the real one than the gap without."], "caution": "Some of these results are doubtful; see the notes after them.", "structure": {"cell": {"a": 4.123, "c": 97.744}, "sites": [["Ge", "3a", 0, 0, 0], ["Bi", "6c", 0, 0, 0.2367], ["Bi", "6c", 0, 0, 0.2974], ["Bi", "6c", 0, 0, 0.4697], ["Se", "6c", 0, 0, 0.0519], ["Se", "6c", 0, 0, 0.1165], ["Se", "6c", 0, 0, 0.181], ["Se", "6c", 0, 0, 0.3492], ["Se", "6c", 0, 0, 0.4139]], "relaxed_in": "r²SCAN+rVV10", "starting_structure": "a guess, made by putting other elements into a known structure and scaling its cell"}, "values": {"net_doping_per_cm3": [1e+18, 1e+19, 1e+20, 1e+21], "seebeck_coefficient_microvolt_per_K": {"300 K": [-241, -89, -39, null], "600 K": [-164, -165, -79, null], "900 K": [null, -159, -115, null]}, "seebeck_coefficient_with_scattering_by_density_of_states_microvolt_per_K": {"300 K": [-177, -46, 12, null], "600 K": [-168, -90, 6, null], "900 K": [-122, -105, -13, null]}, "seebeck_coefficient_by_axis_microvolt_per_K": {"a": {"300 K": [-246, -90, -40, null], "600 K": [-171, -167, -79, null], "900 K": [-105, -164, -115, null]}, "c": {"300 K": [-174, -36, 15, null], "600 K": [null, -110, -34, null], "900 K": [null, null, null, null]}}, "conductivity_over_relaxation_time_1e18_per_ohm_m_s": {"300 K": [0.2, 1.6, 7.8, null], "600 K": [0.34, 1.4, 7.5, null], "900 K": [1.1, 1.5, 7.1, null]}, "conductivity_over_relaxation_time_by_axis_1e18_per_ohm_m_s": {"a": {"300 K": [0.28, 2.3, 12, null], "600 K": [0.48, 2.0, 11, null], "900 K": [1.5, 2.2, 10, null]}, "c": {"300 K": [0.039, 0.12, 0.29, null], "600 K": [0.044, 0.12, 0.34, null], "900 K": [null, null, 0.35, null]}}, "undoped_seebeck_coefficient_microvolt_per_K": {"300 K": -118, "600 K": -91, "900 K": null}, "undoped_seebeck_coefficient_with_scattering_by_density_of_states_microvolt_per_K": {"300 K": -197, "600 K": -154, "900 K": -122}, "undoped_seebeck_coefficient_by_axis_microvolt_per_K": {"a": {"300 K": -121, "600 K": -100, "900 K": -92}, "c": {"300 K": -84, "600 K": null, "900 K": null}}, "undoped_conductivity_over_relaxation_time_1e18_per_ohm_m_s": {"300 K": 0.017, "600 K": 0.28, "900 K": 1.0}, "undoped_conductivity_over_relaxation_time_by_axis_1e18_per_ohm_m_s": {"a": {"300 K": 0.024, "600 K": 0.4, "900 K": 1.5}, "c": {"300 K": 0.0039, "600 K": null, "900 K": null}}, "undoped_carriers_of_each_sign_per_cm3": {"300 K": 5.3e+16, "600 K": 1.3e+18, "900 K": 6.8e+18}, "fermi_level_above_the_conduction_band_bottom_eV": {"300 K": [0.0, 0.1, 0.31, null], "600 K": [-0.04, 0.07, 0.29, null], "900 K": [-0.02, 0.03, 0.27, null]}, "conductivity_mass_in_electron_masses": {"300 K": [0.14, 0.18, 0.36, null], "600 K": [0.19, 0.21, 0.37, null], "900 K": [0.25, 0.27, 0.4, null]}, "seebeck_mass_in_electron_masses": {"300 K": [0.14, 0.15, 0.28, null], "600 K": [0.16, 0.17, 0.29, null], "900 K": [null, 0.21, 0.31, null]}, "highest_power_factor_over_relaxation_time_1e10_W_per_m_K2_s": {"300 K": 1.5, "600 K": 5.0, "900 K": null}, "doping_at_that_power_factor_per_cm3": {"300 K": 3e+20, "600 K": 2e+20, "900 K": null}, "seebeck_coefficient_at_that_power_factor_microvolt_per_K": {"300 K": -33, "600 K": -64, "900 K": null}, "with_a_coefficient_of_at_least_100_microvolt_per_K": {"highest_power_factor_over_relaxation_time_1e10_W_per_m_K2_s": {"300 K": 1.5, "600 K": 4.3, "900 K": null}, "doping_at_that_power_factor_per_cm3": {"300 K": 4e+18, "600 K": 4e+19, "900 K": null}, "seebeck_coefficient_at_that_power_factor_microvolt_per_K": {"300 K": -148, "600 K": -101, "900 K": null}}, "gap_of_these_bands_eV": 0.18}, "ground_state": {"method": "r²SCAN+rVV10", "program": "dft", "energy_above_hull_meV_per_atom": 12, "magnetic_order": "none"}, "notes_on_the_results": {"notes": ["The bands are r²SCAN's, corrected by a fit to HSE06's own levels at 34 k-points. Near the edges the fit misses a point that is left out of it by about 3 meV, on average.", "The bands have a gap of 0.18 eV, against a gap of 0.08 eV in r²SCAN with spin–orbit coupling. HSE06 was made self-consistent on a thin k-mesh, which can widen a narrow gap by about 0.05 eV.", "The sums count the calculated bands' states within 1.2 eV of the band edges, with BoltzTraP2's limit on the Fermi function's argument (fd._FD_XMAX) set to 60. For the second set, our script finds the mean squared velocity at each energy in bins of 0.005 meV, on up to eight randomly shifted k-meshes.", "BoltzTraP2 interpolated the bands from 456 k-points that symmetry leaves distinct, and misses further points near the edges by about 2 meV. The crystal's lattice planes lie up to 32.6 Å apart, so each k-point near a band edge was put on a line of 16 across the zone, at right angles to those planes. As a check, the sums were repeated with lines of half as many, and with a Fourier series that is smoother from one line to the next, and on a coarser mesh of the interpolated bands, each time with other random shifts. That changes the given tables of Seebeck coefficients and conductivities by 5% or less, with a coefficient's size taken as at least 86 μV/K and at most 500. Any that it changes by over 5%, or doesn't give, is null, as is an axis's coefficient wherever its conductivity is. So is any mass or power factor that rests on one, or itself changes by over 10%, or whose best doping isn't settled.", "The undoped crystal's own electrons and holes change the coefficient by 10 μV/K or more up to 10¹⁸ per cm³ at 600 K and up to 10¹⁹ at 900 K, and the second set's often at heavier doping and lower temperature too. Those values hang on the gap, and on giving electrons and holes the same relaxation time.", "A Seebeck coefficient is also null where the Fermi level would lie over 0.5 eV beyond the gap, which wasn't calculated.", "The values without an axis are for grains of all orientations side by side. It can conduct under 5% as well along c as it does at best, so the coefficient there is of little use, and a few carriers of the other sign can set it.", "The highest power factor is sought among the dopings of 10¹⁷ to 10²¹ per cm³ that give the coefficient the carriers' own sign, and leave the Fermi level within 0.5 eV of the gap. At 300 and 600 K its coefficient is under 100 μV/K in size, so the carriers' own conduction of heat would leave a poor thermoelectric."]}, "run_times": {"this_property": ["r²SCAN single point, 2 runs (17 atoms): 14 s (49 k-points) and 22 s (100 k-points) on 4 vCPUs (AMD EPYC).", "r²SCAN single point with band energies (17 atoms, 64 k-points, bands at 48 k-points): 14 s on 16 vCPUs (AMD EPYC).", "r²SCAN single point with band energies (17 atoms, 64 k-points, bands at 3 k-points): 16 s on 4 vCPUs (AMD EPYC).", "r²SCAN+SOC single point with band energies, 5 runs (17 atoms, 49 k-points): from 17 s (bands at 4 k-points) to 73 s (bands at 51 k-points) on 16 vCPUs (AMD EPYC), summing to 2.9 min.", "Gaussian-process model of a hybrid's correction to the bands, 3 runs: 1 to 2 s each on 4 vCPUs (Intel Xeon), summing to 4 s.", "HSE06+SOC single point with band energies, 5 runs (17 atoms, 16 k-points, bands at 6 k-points, light settings): 3.0 to 3.5 min each on 32 vCPUs, summing to 17 min.", "r²SCAN+SOC single point with band energies, 7 runs (17 atoms, 49 k-points): from 56 s (bands at 56 k-points) to 9.7 min (bands at 57 k-points) on 16 vCPUs (Intel Xeon), summing to 31 min.", "BoltzTraP2, band interpolation and Boltzmann transport, 4 runs (17 atoms, 11 bands): from 13 s (232 irreducible k-points) to 79 s (456 irreducible k-points) on 4 vCPUs (Intel Xeon), summing to 4.0 min.", "Together these used 18 vCPU-hours."]}}